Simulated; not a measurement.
{"formula": "Sr4CrRe2O12", "space_group": "R-3m", "property": "Bader charges", "method": {"name": "r²SCAN+U (U = 1 eV on Cr), with Bader's analysis of the density", "program": "our DFT code", "known_error": "In our tests on over 100 crystals, our DFT code's and VASP's mean charges of an element differed by 0.01 e in the median, and by about 0.3 e at most, in perchlorates, where our DFT code's match a calculation with all the electrons."}, "notes": ["Sites are numbered by element in the order of the structure's list, and are given only where an element's atoms differ by 0.05 e or more.", "A Bader charge is not an oxidation state: in a salt it's usually smaller, and in an alloy it also counts how the atoms share the space.", "Our own script averages the atoms' charges, and gives any maximum of the density on a bond between two like atoms of a non-metal or metalloid to those atoms.", "Electrons between the atoms, as in an electride, count as an atom's unless the density has a maximum there.", "The values leave out spin–orbit coupling.", "The remaining notes are on the crystal's structure and ground state.", "r²SCAN+U can choose the wrong magnetic order, or give one to a crystal that really has none."], "caution": "The crystal's structure or ground state is in some doubt; see the notes after the results.", "structure": {"cell": {"a": 5.504, "c": 26.73}, "sites": [["Sr", "6c", 0, 0, 0.1335], ["Sr", "6c", 0, 0, 0.2905], ["Cr", "3a", 0, 0, 0], ["Re", "6c", 0, 0, 0.4197], ["O", "18h", 0.1637, 0.8363, 0.6248], ["O", "18h", 0.1632, 0.8368, 0.4555]], "relaxed_in": "r²SCAN+U (U = 1 eV on Cr)", "starting_structure": "a guess, made by putting other elements into a known structure and scaling its cell"}, "values": {"mean_charges_e": {"Sr": 1.66, "Cr": 1.91, "Re": 2.94, "O": -1.2}, "charges_of_unlike_sites_e": {"O1": -1.28, "O2": -1.13}, "mean_basin_volumes_Å3": {"Sr": 15.5, "Cr": 7.4, "Re": 8.8, "O": 12.2}}, "ground_state": {"method": "r²SCAN+U", "program": "our DFT code", "energy_above_hull_meV_per_atom": 0, "magnetic_order": "ferromagnetic"}, "notes_on_the_results": {"notes": ["The remaining notes are on the crystal's structure and ground state.", "The Cr ions lie on a symmetry axis and, by a rough count from the net moment, may have their d level partly filled. Uniform strains that split it led to no clearly lower state, but no run started from a Jahn–Teller distortion that alternates from ion to ion. So r²SCAN+U could have missed a gap that needs such a distortion, or an order of the orbitals or charges.", "The ground state's Fermi level lies about 0.3 eV above a gap of about 1.1 eV, with 1 electron between them for every 19 atoms.", "The crystal comes out as a metal with its U, which suits insulators: a U favours moments, and an order of charges or orbitals that would open a gap can be missed."]}, "run_times": {"this_property": ["Our DFT code, r²SCAN+U single point with Bader charges (19 atoms, 512 k-points, spin-polarised): 21 s on 16 vCPUs (AMD EPYC)."]}}